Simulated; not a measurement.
{"formula": "Ba8In8O19", "space_group": "Cm", "property": "point defect", "of": {"defect": "N on O's site", "site": ["O", "4b", 0.2162, 0.1133, 0.2605]}, "method": {"name": "HSE06 supercell at one k-point, with the atoms held where r²SCAN left them after a search in PBEsol, and corrected for its size", "program": "VASP 6.6.1, with our DFT code for the band gap and the permittivities, and pydefect 0.10.1 for the correction"}, "notes": ["Only the nearest neighbours are listed, so longer bonds may be left out.", "The remaining notes are on the crystal's structure and ground state.", "The gap of an oxide of Zn, Cd, In or tetravalent Sn in r²SCAN is often half the real one."], "caution": "Some of these results are doubtful; see the notes after them.", "structure": {"cell": {"a": 8.632, "b": 16.593, "c": 8.498, "beta": 91.66}, "sites": [["Ba", "4b", 0, 0.1372, 0], ["Ba", "4b", -0.0008, 0.36, 0.5024], ["Ba", "4b", 0.0183, 0.3614, 0.9884], ["Ba", "4b", 0.0235, 0.1454, 0.4871], ["In", "2a", 0.2398, 0, 0.7801], ["In", "2a", 0.3007, 0, 0.2261], ["In", "2a", 0.7503, 0, 0.3308], ["In", "2a", 0.8013, 0, 0.6852], ["In", "4b", 0.2585, 0.2526, 0.2419], ["In", "4b", 0.2576, 0.2527, 0.7441], ["O", "2a", 0.0053, 0, 0.8278], ["O", "2a", 0.365, 0, 0.9926], ["O", "2a", 0.5077, 0, 0.3554], ["O", "4b", 0.0074, 0.2412, 0.7469], ["O", "4b", 0.008, 0.2595, 0.2471], ["O", "4b", 0.2162, 0.1133, 0.2605], ["O", "4b", 0.2198, 0.3883, 0.7602], ["O", "4b", 0.2604, 0.2583, 0.4926], ["O", "4b", 0.2619, 0.243, 0.9933], ["O", "4b", 0.275, 0.1144, 0.702], ["O", "4b", 0.2832, 0.39, 0.2181]], "relaxed_in": "r²SCAN", "starting_structure": "a calculated one from the Materials Project"}, "values": {"host_band_gap_eV": 2.51, "stable_charges": null, "transition_levels": [{"charges": "+3/+2", "above_valence_band_eV": null, "below_conduction_band_eV": null}, {"charges": "+2/0", "above_valence_band_eV": null, "below_conduction_band_eV": null}, {"charges": "0/-1", "above_valence_band_eV": 1.34, "below_conduction_band_eV": 1.17}]}, "ground_state": {"method": "r²SCAN", "program": "our DFT code", "energy_above_hull_meV_per_atom": 15, "magnetic_order": "none"}, "notes_on_the_results": {"notes": ["Charges from +3 to −1 were calculated, in a supercell of 105 atoms whose images lie 12.3 Å apart. There, at one mean-value k-point, away from Γ, VASP relaxed 19 defect structures with PBEsol, and then, with r²SCAN, the best at each charge that the defect held. A relaxation stops, often at its first step in the second functional, once it is predicted to gain under 4 meV more in the first or 8 meV in the second, and that gain is counted. One that runs out of steps may have up to 50 meV left. The size correction (after Kumagai and Oba) uses a static permittivity of 13.6 to 19.7 by axis. Of three sites it is on the one that is lowest at a charge of −1, by 0.00 and 0.45 eV in PBEsol. Its other charges were started only there, and on another site its levels may differ. Of the eleven sites that O has, only three were calculated.", "VASP then ran HSE06 on five of the defect's structures and on the perfect cell, with the atoms held. Those are the states that were stable in r²SCAN or might become so, and the hybrid hasn't tested any other charge. The valence-band top is the perfect cell's highest level, moved by r²SCAN's step from its k-point to the true top, and the gap of 2.5 eV is HSE06's by our DFT code.", "The study in r²SCAN has these doubts. At a charge of +2, but for the move of the valence-band top to HSE06's, holes are bound hardly more deeply than in the perfect crystal, if at all, and may lie on the host. So that charge isn't counted. The closed shell at a charge of +1 came out unstable beside a stable open one, from whose structure it wasn't started. So a lower form or spin of it may have been missed, and its energy and levels aren't settled. That charge may be the lowest in mid-gap, so the energy there isn't settled. Whether a charge more positive than +1 is stable isn't known, since that turns on an energy that this method can't give. The hybrid ran only on its structures, so a level beside a charge of +2 and +1 isn't settled here either.", "As the Fermi level rises through the gap, the defect's charge seems to go from +3 to +2, then 0, then −1. (+3/+2) isn't settled, and came out 0.21 eV above the valence-band top and 2.30 eV below the conduction-band bottom. (+2/0) isn't settled, and came out 0.65 eV above the valence-band top and 1.86 eV below the conduction-band bottom. It takes more than one electron at once (negative U), and there the charge +1 lies 0.32 eV higher. (0/−1) lies 1.34 eV above the valence-band top and 1.17 eV below the conduction-band bottom.", "Counting from the valence-band top, the study from r²SCAN's energies, in the same gap, has (+3/+2) at 0.22 eV; (+2/0) at 0.65 eV; (0/−1) at 1.36 eV. Not all of that study's levels are settled.", "At a charge of −1, it has 2 In at 2.03 to 2.23 Å, where O had 2 In at 2.04 to 2.35 Å. At a charge of 0, with one unpaired electron and 83% of the atoms' spin on one N, it has 2 In at 2.09 to 2.37 Å, where O had 2 In at 2.04 to 2.35 Å. At a charge of +2, with one unpaired electron and 83% of the atoms' spin on one N, it has 2 In at 2.08 to 2.39 Å, where O had 2 In at 2.04 to 2.35 Å, and 2 In atoms have moved 0.7 to 0.8 Å off their sites. At a charge of +3, it has 2 In at 2.03 to 2.24 Å, where O had 2 In at 2.04 to 2.35 Å, and 4 In atoms have moved 0.7 to 0.9 Å off their sites.", "That near the valence-band top, and at so high a charge, (+3/+2) may not lie in the gap at all, given the error of the correction for the cell's size.", "HSE06 often makes so wide a gap too narrow, by a few tenths of an eV or, in the widest, by over 2 eV, so levels may lie further from one edge or both than is given, and one just inside the true gap may be missed."], "on_the_method": {"known_error": "Only two deep acceptors' levels were checked, which were 0.06 and 0.13 eV deeper than measured."}}, "run_times": {"this_property": ["Our DFT code, r²SCAN single point (35 atoms, 16 k-points): 36 s on 4 vCPUs (AMD EPYC).", "Our DFT code, HSE06 single point with band energies (35 atoms, 3×3×3 k-mesh, bands at 3 k-points): 5.3 min on 32 vCPUs (AMD EPYC).", "Our DFT code, r²SCAN single point with band energies (35 atoms, 32 k-points, bands at 4 k-points): 23 s on 16 vCPUs (AMD EPYC).", "Our DFT code, r²SCAN DFPT Γ-point phonons, permittivity and Born charges with their ground state (35 atoms, 32 k-points, further k-points of its own for the field's response): 4.5 min on 16 vCPUs (AMD EPYC).", "pydefect, finite-size charge corrections, 25 runs: 2 to 3 s each on 4 vCPUs (AMD EPYC), summing to 68 s.", "Its runs, timed or not, include those on the perfect crystal, and the semilocal search for the defect's structures."]}}